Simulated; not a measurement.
{"formula": "Na3Ba2UO6", "space_group": "C2/m", "property": "magnetic ground state among collinear orders", "method": {"name": "r²SCAN+U (U = 1 eV on uranium)", "program": "dft", "known_error": "On oxides and halides of Ce and uranium we have tested it on only two measured magnets, which are too few to give its error."}, "notes": ["The moments are spins alone, and a site's is that within a sphere whose radius is about 0.4 of its atom's shortest bond.", "The values with spin–orbit coupling rest on a further run, with no atom moved and the spins started along c. All the others leave it out. A small change in an actinide's spin doesn't show that the coupling matters little.", "The moments on uranium are the spins alone, without the orbital moment, which opposes the spin and is usually as large or larger. The real moments on uranium, and their order, may be quite different, or they may vanish.", "In our tests on UO₂, CeO₂ and CeF₃, the gap in r²SCAN+U was about 1 to 3 eV too narrow (against the measured gaps in Chen and Kaltsoyannis, J. Phys. Chem. C 126, 11426, 2022; Lukens et al., Chemical Science, 2023; and Itoh et al., Journal of Luminescence, 2009).", "With spin–orbit coupling a gap in r²SCAN+U is usually too narrow, so it needn't be nearer the real one than the gap without."], "caution": "Some of these results are doubtful; see the notes after them.", "values": {"magnetic_order": "ferromagnetic", "kind_of_order_is_decided_in_this_method": false, "net_moment_μB_per_formula_unit": 1.0, "magnetisation_T": 0.057, "site_moments_μB": {"U": 0.9}, "with_spin_orbit": {"sizes_of_spin_moments_μB": {"U": 0.84}, "net_spin_moment_μB_per_formula_unit": 0.95}, "without_it_on_the_same_k_points": {"sizes_of_spin_moments_μB": {"U": 0.9}, "net_spin_moment_μB_per_formula_unit": 1.0}}, "structure": {"cell": {"a": 6.38, "b": 11.572, "c": 5.912, "beta": 109.72}, "sites": [["Na", "2a", 0, 0, 0], ["Na", "4g", 0, 0.3685, 0], ["Ba", "4h", 0, 0.1703, 0.5], ["U", "2d", 0, 0.5, 0.5], ["O", "4i", 0.2775, 0, 0.7111], ["O", "8j", 0.2046, 0.3656, 0.7251]], "relaxed_in": "r²SCAN+U (U = 1 eV on uranium)", "starting_structure": "a calculated one from the Alexandria database"}, "ground_state": {"method": "r²SCAN+U", "program": "dft", "energy_above_hull_meV_per_atom": 42}, "notes_on_the_results": {"notes": ["The lowest orders that were compared lie within 1 meV per magnetic atom of each other, so in this method the crystal would order only below about 10 K, if at all, unless other pairs of spins couple more strongly.", "The magnetic order is undecided, since the lowest states are too close to rank with confidence. One of them has opposed spins and no net moment, and the values are for another.", "This is the lowest state found from seven collinear starts. With the full k-points, and relaxed only where that promised a gain, the best other state, in which the share of U–U pairs that are opposed is all at 5.91 Å, none at 6.38 Å and none at 6.61 Å, lies within 0.1 meV per U of it. The gap depends on the order: in r²SCAN+U and on the same k-points, another state, with opposed spins and no net moment, has a gap that is 0.10 eV wider.", "The electrons with a U may settle in several states, and this is the lowest that a search found in this cell."]}}